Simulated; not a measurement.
{"formula": "TlNpO2(CO3)", "space_group": "P6_3/mmc", "property": "magnetic ground state among collinear orders", "method": {"name": "r²SCAN", "program": "dft", "known_error": "On compounds of Ce, Yb and the actinides in our tests, it told rightly whether a magnet has a net moment or is an antiferromagnet in 29 of 41, and gave moments to 30 of 43 that have no magnetic order."}, "notes": ["The moments are spins alone, and a site's is that within a sphere whose radius is about 0.4 of its atom's shortest bond.", "A label such as O1 counts that element's sites, in the structure's order.", "The values with spin–orbit coupling rest on a further run, with no atom moved and the spins started along c. All the others leave it out. A small change in an actinide's spin doesn't show that the coupling matters little.", "A partly filled 5f shell has several states in r²SCAN, and a calculation can end in one that is up to 0.1 eV per atom above the lowest, with another gap and another ranking of the magnetic orders.", "The moments on neptunium are the spins alone, without the orbital moment, which opposes the spin and is usually as large or larger. The real moments on neptunium, and their order, may be quite different, or they may vanish.", "r²SCAN puts the filled 5f levels of neptunium too high and the empty ones too low, so the real gap may be much wider than r²SCAN's, as it was by 1.5 to 2 eV in our tests of three dioxides.", "The nearest spins form triangles, whose three spins can't all be opposed. So a non-collinear order, which this search leaves out, may be lower."], "caution": "Some of these results are doubtful; see the notes after them.", "structure": {"cell": {"a": 5.121, "c": 10.743}, "sites": [["Tl", "2a", 0, 0, 0], ["Np", "2c", "1/3", "2/3", 0.25], ["C", "2d", "1/3", "2/3", 0.75], ["O", "4f", "1/3", "2/3", 0.0805], ["O", "6h", 0.8114, 0.6228, 0.25]], "relaxed_in": "r²SCAN", "starting_structure": "a guess, made by putting other elements into another crystal's structure, and relaxing or resizing it with learned potentials"}, "values": {"magnetic_order": "antiferromagnetic", "kind_of_order_is_decided_in_this_method": false, "net_moment_μB_per_formula_unit": 0.0, "site_moments_μB": {"Np": [1.55, -1.55], "O1": [0.08, -0.08]}, "with_spin_orbit": {"sizes_of_spin_moments_μB": {"Np": 1.49}}, "without_it_on_the_same_k_points": {"sizes_of_spin_moments_μB": {"Np": 1.55}}, "list_of_orders_from_another_structure_or_filling": [{"order": "the ground state's order (spins opposed in 2/3 of the Np–Np pairs at 5.11 Å and half at 6.14 Å)", "energy_meV_per_magnetic_atom": -390}, {"order": "spins opposed in 2/3 of the Np–Np pairs at 5.11 Å and 2/3 at 6.14 Å", "energy_meV_per_magnetic_atom": -390}, {"order": "spins opposed in 2/3 of the Np–Np pairs at 5.11 Å and 1/3 at 6.14 Å", "energy_meV_per_magnetic_atom": -390}, {"order": "spins opposed in none of the Np–Np pairs at 5.11 Å and all at 6.14 Å", "energy_meV_per_magnetic_atom": 0.0}, {"order": "parallel spins", "energy_meV_per_magnetic_atom": 0}]}, "ground_state": {"method": "r²SCAN", "program": "dft", "energy_above_hull_meV_per_atom": 0}, "notes_on_the_results": {"notes": ["By their coarse meshes of k-points, the list's energies can be several meV off.", "The magnetic order is undecided, since the lowest states are too close to rank with confidence. One of them has a net moment of 2.0 μB per formula unit, and the values are for another. Spins are opposed in 2/3 of the Np–Np pairs at 5.12 Å and in half at 6.13 Å.", "This is the lowest state found from nine collinear starts. The list's distances and energies, per Np, are from rougher runs with fewer k-points, on the structure to which parallel spins first relaxed. With the two compared states relaxed and with the full k-points, this state lies 0.3 meV per Np below parallel spins. The gap depends on the order: in r²SCAN and on the same k-points, another state, with a net moment of 2.0 μB per formula unit, has a gap that is 0.12 eV narrower. The list leaves out further states, from 0.0 up. In the list, the states at 0.0 and 0 are metals.", "Parallel spins gain 412 meV per Np on leaving the crystal's symmetry, under which the electrons share a degenerate level's orbitals equally. That comes from filling some of those orbitals rather than others, together with the distortion, and mostly from the filling if the atoms hardly move. The comparison of the orders allows for it.", "Spin–orbit coupling, which the search of orders leaves out, splits an f shell's levels by itself, so the real crystal may gain nothing by distorting.", "In its magnetic order, a distortion strains the crystal by up to 0.4% and shifts atoms by up to 0.03 Å, which is averaged out in the structure that is given.", "The list is from before parallel spins gained 412 meV per Np, so its differences hold much of that gain, and aren't couplings of the spins."]}}